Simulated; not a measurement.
{"formula": "MnCoSb", "space_group": "F-43m", "property": "plasma frequency and Fermi velocity", "method": {"name": "r²SCAN", "program": "The DFT code and BoltzTraP2 26.3.1", "known_error": "In our tests on 28 metals, its plasma frequencies missed the measured ones by 13% in the median and were mostly too high, most of all in the magnets Fe and FeSn, at 1.7 and 2.6 times the measured."}, "notes": ["BoltzTraP2 interpolated the bands from 145 irreducible k-points. The sums over the Fermi surface are at 300 K, without spin–orbit coupling. The plasma frequency is Drude's, unscreened. All electrons are taken to have one mean free path λ, which isn't calculated. Correlations that make electrons heavier are left out.", "These are the figures of the magnetic order that is given, and can change much with that order.", "The remaining notes are on the crystal's structure and ground state.", "r²SCAN puts the magnetic metals Cr, Fe and Co too low in energy beside many of their compounds, so one that has been made can seem unstable, most of all where that element is among its competing phases.", "r²SCAN can give a metal moments that are too large, or that the real one lacks, and can choose the wrong order.", "r²SCAN's large moments on Mn made several metals' volumes over 5% too large in our tests."], "values": {"plasma_frequency_eV": 3.7, "rms_fermi_velocity_1e5_m_per_s": 3.58, "resistivity_times_mean_free_path_1e-16_ohm_m2": 13.8, "spin_polarisation_of_current_percent": 70}, "structure": {"cell": {"a": 5.845}, "sites": [["Mn", "4a", 0, 0, 0], ["Co", "4c", 0.25, 0.25, 0.25], ["Sb", "4b", 0.5, 0.5, 0.5]], "relaxed_in": "r²SCAN", "starting_structure": "a calculated one from the Materials Project"}, "ground_state": {"method": "r²SCAN", "program": "dft", "energy_above_hull_meV_per_atom": 48, "magnetic_order": "ferrimagnetic"}, "notes_on_the_results": {"notes": ["The mean plasma frequency is 3.42 eV for the majority spin and 1.43 eV for the minority spin, which add in squares. In these sums the two spins have 0.57 and 0.11 states per eV and atom, with root-mean-square velocities of 3.61 and 3.42 × 10⁵ m/s. With one relaxation time, the current's spin polarisation is 70%, in favour of the majority spin.", "The remaining notes are on the crystal's structure and ground state.", "The crystal lies 48 meV per atom above another structure of this formula, one from the Materials Project in space group Fm-3m."]}, "run_times": {"this_property": ["r²SCAN single point with band energies, 3 runs (3 atoms, 16×16×16 k-mesh, spin-polarised): from 18 s (bands at 56 k-points) to 27 s (bands at 320 k-points) on 4 vCPUs (AMD EPYC), summing to 65 s.", "BoltzTraP2, band interpolation and Boltzmann transport, 2 runs (3 atoms, 6 bands): 6 s (56 irreducible k-points) and 7 s (145 irreducible k-points) on 4 vCPUs (AMD EPYC).", "Together these used 5.2 vCPU-minutes."]}}